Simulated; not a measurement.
{"formula": "Ca2PdF6", "space_group": "Cmce", "property": "band gap under pressure", "method": {"name": "r²SCAN, from cells of slightly less and more volume with the shape and atoms relaxed, at 0 K", "program": "dft", "known_error": "In our tests of r²SCAN on nine mostly stiff crystals without moments, the gap's dE/d ln V was on average 1.0 eV from the measured one and its dE/dP 7 meV per GPa, though a soft crystal's error per GPa can be many times that."}, "notes": ["The remaining notes are on the crystal's structure and ground state.", "In our tests on compounds of Rh, Ir, Pd, Pt or Au with oxygen or a halogen, the gap in r²SCAN was typically 30 to 50% narrower than HSE06's, which may itself be too wide."], "caution": "Some of these results are doubtful; see the notes after them.", "structure": {"cell": {"a": 16.101, "b": 5.49, "c": 5.481}, "sites": [["Ca", "8d", 0.3332, 0, 0], ["Pd", "4a", 0, 0, 0], ["F", "8e", 0.25, 0.2357, 0.25], ["F", "16g", 0.0902, 0.1743, 0.8245]], "relaxed_in": "r²SCAN", "starting_structure": "a guess, made by putting other elements into another crystal's structure, and relaxing or resizing it with learned potentials"}, "values": {"gap_slope_with_pressure_meV_per_GPa": 6.1, "gap_slope_with_log_volume_eV": -0.51, "least_direct_gap_slope_with_log_volume_eV": -0.63, "hydrostatic_bulk_modulus_GPa": 84.6}, "ground_state": {"method": "r²SCAN", "program": "dft", "energy_above_hull_meV_per_atom": 10, "band_gap_eV": 1.84, "magnetic_order": "none"}, "notes_on_the_results": {"notes": ["With 2% less and more volume (steps of 0.02 in ln V), and the shape and atoms relaxed, the pressure changes by +1.77 and −1.61 GPa, which is a bulk modulus of 84.6 GPa. Each 1% of volume changes a by 0.21%, b by 0.40% and c by 0.38%.", "The r²SCAN gap changes by +10 meV when squeezed and by −11 meV when stretched, so dE/d ln V is −0.51 eV and dE/dP is 6.1 meV per GPa.", "The least direct gap changes by +12 meV when squeezed and by −13 meV when stretched, so its dE/d ln V is −0.63 eV and its dE/dP is 7.5 meV per GPa.", "A slope of under 1 eV in the volume is within the method's error, so even its sign is unsure."]}, "run_times": {"this_property": ["r²SCAN relaxation in a fixed cell, 6 runs (18 atoms, 200 k-points): from 11 s (1 step) to 18 s (3 steps) on 16 vCPUs, summing to 85 s.", "r²SCAN single point with band energies, 3 runs (18 atoms, 36 k-points, bands at 36 k-points): 18 to 19 s each on 4 vCPUs (AMD EPYC), summing to 56 s.", "Together these used 26 vCPU-minutes."]}}